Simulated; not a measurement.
{"material": "amorphous Ge₂₂Se₇₈", "family": "chalcogenide glasses", "design": {"Ge": 22, "As": 0, "Sb": 0, "Si": 0, "Ga": 0, "chalcogens": {"Se": 100}}, "nominal_atomic_percent": {"Ge": 22, "Se": 78.0}, "method": "A learned potential (a NEP fitted to r²SCAN-D3) cooled 16 melts of about 400 atoms from 1400 K at 0.5 K/ps in LAMMPS. The melts were cooled under 0.1 GPa, which was then released. The densities and neighbours are the potential's, at 300 K, over the 16 that stayed amorphous. The mean coordination counts an atom's neighbours, which lie within 1.18 times the sum of the covalent radii. The neighbours are counted in the same way. The rest are means over small cells, which the potential quenched faster. r²SCAN-D3 in the DFT code relaxed the atoms without spin, in a cell whose volume the potential had set, and HSE06 was run on the result. A gap lies between a cell's highest filled and lowest empty levels at Γ. The gap without tail states leaves about four orbitals per hundred atoms out of each band. The formation energy is from the elements' crystals, with no correction. The quench is many orders of magnitude faster than any real melt's, and the glass has no hydrogen or pores, so a deposited film may be denser or lighter. This composition may crystallise or unmix when it is really melted. In tests r²SCAN-D3 lowered the potential's resting cells by 20 to 75 meV/atom, so the potential's structures are approximate.", "check_against_measurements": {"summary": "This method's density was compared with 44 bulk chalcogenide glasses. It was 5% low on average and 12% low at worst, and a change between any two was off by 4.4% (root mean square). Between like glasses of one series it did no better than keeping the volume of an atom constant. The error follows the composition, for a reason that is unchecked. Ge–As–Se glasses with at most 25% Ge and at least 60% Se were 6 to 10% too light and GeS₂ 12%, while selenides with 33 to 40% Ge were within 2%, glasses with Ga within about 3%, and tellurides 0 to 5% too light. The number density is the same quantity over the known mean mass, so it has the same errors. No deposited film was compared, and nor was any gap, formation energy or coordination number.", "properties": {"density": {"bar": "met", "least_change_taken_as_resolved": "13%"}, "number density": {"bar": "met", "least_change_taken_as_resolved": "13%"}}}, "density_g_per_cm3": {"mean": 3.934, "standard_error": 0.008}, "atoms_per_nm3": {"mean": 30.542, "standard_error": 0.063}, "mean_coordination": {"mean": 2.442, "standard_error": 0.001}, "formation_energy_ev_per_atom": {"mean": -0.104, "standard_error": 0.005}, "r2scan_gap_ev": {"mean": 1.194, "standard_error": 0.156}, "r2scan_gap_without_tail_states_ev": {"mean": 1.736, "standard_error": 0.061}, "hse06_gap_ev": {"mean": 1.731, "standard_error": 0.205}, "hse06_gap_without_tail_states_ev": {"mean": 2.342, "standard_error": 0.075}, "each_glass_density_g_per_cm3": [3.934, 3.899, 3.952, 3.909, 3.995, 3.97, 3.92, 3.94, 3.915, 3.994, 3.958, 3.948, 3.903, 3.893, 3.911, 3.91], "neighbours": {"Ge": {"Se": {"number": 4.0, "distance_angstrom": 2.388}}, "Se": {"Ge": {"number": 1.128, "distance_angstrom": 2.388}, "Se": {"number": 0.874, "distance_angstrom": 2.368}}}, "small_cells": {"asked": 6, "relaxed": 6, "with_hse06": 6, "whose_relaxation_ended_early": 0, "with_crystalline_order": 0}, "run_times": ["a learned potential's quench at 0.5 K/ps in LAMMPS, 4 melts to a run, 4 runs (400 atoms): 4,213 to 5,123 s each on 4 vCPUs (AMD EPYC, Intel Xeon).", "a learned potential's quench of 6 small cells in LAMMPS (81 atoms): 187 s on 4 vCPUs (AMD EPYC).", "r²SCAN-D3 relaxation, 6 runs (79 to 81 atoms): 133 to 459 s each on 16 vCPUs (AMD EPYC, Intel Xeon).", "r²SCAN-D3 single point, 6 runs (79 to 81 atoms): 9 to 28 s each on 16 vCPUs (AMD EPYC, Intel Xeon).", "HSE06 single point, 6 runs (79 to 81 atoms): 31 to 62 s each on 16 vCPUs (AMD EPYC, Intel Xeon)."]}